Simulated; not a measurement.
{"formula": "BaCa2Sb2", "space_group": "P-3m1", "property": "spin–orbit splittings at the band edges", "method": {"name": "r²SCAN with spin–orbit coupling", "program": "dft", "known_error": "In our tests on 11 semiconductors with no atom heavier than tellurium, r²SCAN's split-off energies were typically 5% under the measured ones (in Carrier and Wei, arXiv:cond-mat/0403409), while its gaps are usually too narrow, and its spin splittings have had only one test against measurement (Sakano et al., arXiv:1205.3005)."}, "notes": ["The bands, and so the gap, were made self-consistent with spin–orbit coupling, with no atom moved.", "The crystal has an inversion, which with time reversal keeps every level twofold, so no band's spins are split.", "The remaining notes are on the crystal's structure and ground state.", "The gap in r²SCAN+rVV10 is typically 20 to 30% too narrow, by our tests."], "structure": {"cell": {"a": 5.167, "c": 8.324}, "sites": [["Ba", "1a", 0, 0, 0], ["Ca", "2d", "1/3", "2/3", 0.3628], ["Sb", "2d", "1/3", "2/3", 0.7496]], "relaxed_in": "r²SCAN+rVV10", "starting_structure": "a calculated one, made by putting other elements into a structure from the Materials Project or the Crystallography Open Database and relaxing it with the learned potential PET-OMat"}, "values": {"r²SCAN_gap_without_the_coupling_eV": 1.51, "r²SCAN_gap_with_the_coupling_eV": 1.41, "valence_top_at": "Γ", "conduction_bottom_at": "M", "valence_spin_splitting_meV": 0, "valence_spin_splitting_coefficient_α_eV_Å": 0, "conduction_spin_splitting_meV": 0, "conduction_spin_splitting_coefficient_α_eV_Å": 0}, "ground_state": {"method": "r²SCAN+rVV10", "program": "dft", "energy_above_hull_meV_per_atom": 0, "magnetic_order": "none"}, "notes_on_the_results": {"notes": ["Without the coupling, the valence edge at Γ has three levels within 258 meV. With it, the second pair of levels there lies 202 meV lower than the first, and the third 602 meV lower. The closest fit to one threefold level has a split-off energy of 462 meV. That doesn't count as a value, since without the coupling another level lies 471 meV lower, and the coupling here may be strong enough to mingle the two.", "Without the coupling, the conduction edge isn't a threefold level that lies clear of the other bands, so it gets no split-off energy."]}, "run_times": {"this_property": ["r²SCAN single point, 2 runs (5 atoms): 10 s (243 k-points) and 11 s (75 k-points) on 4 vCPUs (AMD EPYC).", "r²SCAN single point with band energies, 2 runs (5 atoms, 75 k-points): 8 s (bands at 11 k-points) and 12 s (bands at 64 k-points) on 4 vCPUs (AMD EPYC).", "r²SCAN+SOC single point with band energies (5 atoms, 75 k-points, with a search for the band edges over many further k-points): 8 s on 16 vCPUs (AMD EPYC).", "Together these used 4.9 vCPU-minutes."]}}